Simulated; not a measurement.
{"formula": "Cu2Ga2Se3S", "space_group": "C2", "property": "point defect", "of": {"defect": "F on S's site"}, "method": {"name": "HSE06 supercell at one k-point, with the atoms held where r²SCAN left them after a search in PBEsol, and corrected for its size", "program": "VASP 6.6.1, with our DFT code for the band gap and the permittivities, and pydefect 0.10.1 for the correction", "known_error": "Twenty donors' levels were 0.13 eV from measured ones on average, but the eight deeper than 0.1 eV were 0.3 off and the worst 1.2."}, "notes": ["Charges from +1 to −1 were calculated, in a supercell of 48 atoms whose images lie 10.3 Å apart. There, at one mean-value k-point, away from Γ, VASP relaxed nine defect structures with PBEsol, and then, with r²SCAN, the best at each charge that the defect held. A relaxation stops, often at its first step in the second functional, once it is predicted to gain under 4 meV more in the first or 8 meV in the second, and that gain is counted. One that runs out of steps may have up to 50 meV left. The size correction (after Kumagai and Oba) uses a static permittivity of 11.0 to 11.8 by axis.", "Only the nearest neighbours are listed, so longer bonds may be left out.", "The remaining notes are on the crystal's structure and ground state.", "r²SCAN puts Cu's and Ag's filled d levels too high, so such a compound's gap is typically 0.6 to 1.1 eV too narrow, and can close."], "structure": {"cell": {"a": 12.236, "b": 5.542, "c": 5.526, "beta": 116.53}, "sites": [["Cu", "4c", 0.1177, 0, 0.8518], ["Ga", "4c", 0.1232, 0.4804, 0.3787], ["Se", "2a", 0, 0.7396, 0], ["Se", "4c", 0.2502, 0.735, 0.7568], ["S", "2b", 0, 0.2409, 0.5]], "relaxed_in": "r²SCAN", "starting_structure": "a calculated one from the Open Quantum Materials Database"}, "values": {"host_band_gap_eV": 1.54, "stable_charges": [1, -1], "transition_levels": [{"charges": "+1/-1", "above_valence_band_eV": 1.12, "below_conduction_band_eV": 0.42}]}, "ground_state": {"method": "r²SCAN", "program": "our DFT code", "energy_above_hull_meV_per_atom": 4, "magnetic_order": "none"}, "notes_on_the_results": {"notes": ["VASP then ran HSE06 on three of the defect's structures and on the perfect cell, with the atoms held. Those are the states that were stable in r²SCAN or might become so, and the hybrid hasn't tested any other charge. The valence-band top is the perfect cell's highest level, moved by r²SCAN's step from its k-point to the true top, and the gap of 1.5 eV is HSE06's by our DFT code.", "As the Fermi level rises through the gap, the defect's charge goes from +1 to −1. (+1/−1) lies 1.12 eV above the valence-band top and 0.42 eV below the conduction-band bottom. It takes more than one electron at once (negative U), and there the charge 0 lies 0.31 eV higher.", "Counting from the valence-band top, the study from r²SCAN's energies, in the same gap, has (+1/−1) at 1.09 eV.", "At a charge of +1, it has 2 Ga at 1.98 Å, where S had 2 Cu at 2.27 Å and 2 Ga at 2.32 Å (of which 2 Cu are now 3.45 to 3.55 Å away), and lies 0.8 Å off the site, and 2 Cu atoms have moved 0.7 Å away from the defect's site. At a charge of −1, it has 2 Ga at 1.86 to 2.52 Å and 1 Cu at 2.33 Å, where S had 2 Cu at 2.27 Å and 2 Ga at 2.32 Å (of which 1 Cu is now 3.11 Å away), and lies 1.1 Å off the site, and one Ga atom has moved 1.1 Å towards the defect's site."]}, "run_times": {"this_property": ["Our DFT code, r²SCAN single point (8 atoms, 60 k-points): 14 s on 4 vCPUs (AMD EPYC).", "Our DFT code, HSE06 single point (8 atoms, 5×5×5 k-mesh): 1.7 min on 16 vCPUs (AMD EPYC).", "Our DFT code, r²SCAN single point with band energies (8 atoms, 135 k-points, bands at 4 k-points): 16 s on 4 vCPUs (AMD EPYC).", "Our DFT code, r²SCAN DFPT Γ-point phonons, permittivity and Born charges with their ground state (8 atoms, 245 k-points, further k-points of its own for the field's response): 2.4 min on 16 vCPUs (AMD EPYC).", "pydefect, finite-size charge corrections, 11 runs: 1 to 4 s each on 4 vCPUs (AMD EPYC), summing to 26 s.", "Its runs, timed or not, include those on the perfect crystal, and the semilocal search for the defect's structures."]}}